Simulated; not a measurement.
{"formula": "ZrCo3Ge2", "space_group": "C2/m", "property": "magnetic ground state among collinear orders", "method": {"name": "r²SCAN", "program": "dft", "known_error": "On metals of V to Ni other than oxides and halides in our tests, it told rightly whether a magnet has a net moment or is an antiferromagnet in 82 of 96, made strong magnets' net moments 14% too large on average, and gave moments to 13 of 22 that have no magnetic order. Its competing phases and elements may have used any of our builds. Put on one zero, their energies agreed within 0.13 meV per atom in nine of ten, but about one magnetic run in fifty ended in another state."}, "notes": ["The moments are spins alone, and a site's is that within a sphere whose radius is about 0.4 of its atom's shortest bond.", "A label such as Zr2 counts that element's sites, in the structure's order.", "r²SCAN puts the magnetic metals Cr, Fe and Co too low in energy beside many of their compounds, so one that has been made can seem unstable, most of all where that element is among its competing phases.", "Plain r²SCAN's moments in the antiferromagnetic metals that we tested were about right where the measured ones are large, but 1 to 2 μB too high where those are about 2 μB or less. Plain r²SCAN also gives moments, small or large, to many metals that have no magnetic order."], "caution": "Some of these results are doubtful; see the notes after them.", "values": {"magnetic_order": "antiferromagnetic", "kind_of_order_is_decided_in_this_method": false, "net_moment_μB_per_formula_unit": 0.0, "list_of_orders": [{"order": "the ground state's order (spins opposed in none of the Co4–Co5 pairs at 2.38 Å, all of the Co1–Co2 pairs at 2.63 Å, all of the Co3–Co3 pairs at 2.69 Å, none of the Co3–Co5 pairs at 2.73 Å and none of the Co4–Co4 pairs at 2.74 Å)", "energy_meV_per_magnetic_atom": -2.4}, {"order": "spins opposed in none of the Co4–Co5 pairs at 2.38 Å, all of the Co1–Co2 pairs at 2.63 Å, none of the Co3–Co3 pairs at 2.69 Å, none of the Co3–Co5 pairs at 2.73 Å and all of the Co4–Co4 pairs at 2.74 Å", "energy_meV_per_magnetic_atom": -1.4}, {"order": "spins opposed in none of the Co4–Co5 pairs at 2.38 Å, all of the Co1–Co2 pairs at 2.63 Å, none of the Co3–Co3 pairs at 2.69 Å, none of the Co3–Co5 pairs at 2.73 Å and none of the Co4–Co4 pairs at 2.74 Å", "energy_meV_per_magnetic_atom": 0}, {"order": "spins opposed in all of the Co4–Co5 pairs at 2.38 Å, all of the Co1–Co2 pairs at 2.63 Å, none of the Co3–Co3 pairs at 2.69 Å, all of the Co3–Co5 pairs at 2.73 Å and all of the Co4–Co4 pairs at 2.74 Å (0.5 to 1.1 μB on Co)", "energy_meV_per_magnetic_atom": 51}]}, "structure": {"cell": {"a": 15.304, "b": 3.793, "c": 9.079, "beta": 108.68}, "sites": [["Zr", "2a", 0, 0, 0], ["Zr", "4i", 0.1511, 0, 0.6924], ["Co", "2d", 0, 0.5, 0.5], ["Co", "4i", 0.0432, 0, 0.3336], ["Co", "4i", 0.2106, 0, 0.394], ["Co", "4i", 0.3179, 0, 0.0193], ["Co", "4i", 0.3815, 0, 0.811], ["Ge", "4i", 0.2035, 0, 0.1378], ["Ge", "4i", 0.3606, 0, 0.5433], ["Ge", "4i", 0.4594, 0, 0.2136]], "relaxed_in": "r²SCAN", "starting_structure": "a calculated one from the Alexandria database"}, "ground_state": {"method": "r²SCAN", "program": "dft", "energy_above_hull_meV_per_atom": 71}, "notes_on_the_results": {"notes": ["By their coarse meshes of k-points, the list's energies can be several meV off.", "The magnetic order is undecided, since the lowest states are too close to rank with confidence. One of them has a net moment of 0.7 μB per formula unit, and the values are for another. Spins are parallel out to 2.44 Å, and opposed in all of the Co1–Co2 pairs at 2.64 Å and in all of the Co3–Co3 pairs at 2.70 Å.", "This is the lowest state found from 63 collinear starts. The list's distances and energies, per Co, are from rougher runs with fewer k-points, on the structure relaxed from parallel spins. With the two compared states relaxed and with the full k-points, this state lies 4.3 meV per Co below the state that parallel spins led to. Some spins of a parallel start turned over by themselves, so there is no relaxed parallel state to compare with. The list leaves out further states, from +2.1 up."]}}